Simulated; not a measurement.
{"formula": "Li2CeAcSe4", "space_group": "P2/m", "property": "band gap", "method": {"name": "HSE06, without phonons or spin–orbit coupling", "program": "dft", "known_error": "We have no test on such magnets, and in our tests on 44 magnetic insulators of 3d metals HSE06 missed the measured gap by 0.7 eV on average."}, "notes": ["The least direct gap is taken within one spin.", "Spin–orbit coupling, which is left out, splits a partly filled f shell, and may change this gap markedly.", "Coordinates of k are in the reciprocal axes of the conventional cell.", "The remaining notes are on the crystal's structure and ground state.", "r²SCAN leaves the 4f electron of trivalent Ce at the Fermi level, which can make an insulator a metal. A partly filled 4f shell has several states in r²SCAN, and a calculation can end in one that is up to 0.1 eV per atom above the lowest.", "r²SCAN+rVV10 can choose the wrong magnetic order, or give one to a crystal that really has none."], "caution": "The crystal's structure or ground state is in some doubt; see the notes after the results.", "values": {"band_gap_eV": 2.45, "gap_type": "between opposite spins", "valence_top_at": "Γ", "conduction_bottom_at": "zone-boundary point k = (0.5, 0.5, −0.5)", "least_direct_gap_eV": 2.5, "least_direct_gap_at": "Γ", "band_gap_with_spin_orbit_eV": null}, "structure": {"cell": {"a": 6.951, "b": 4.327, "c": 7.503, "beta": 111.12}, "sites": [["Li", "1a", 0, 0, 0], ["Li", "1f", 0, 0.5, 0.5], ["Ce", "1e", 0.5, 0.5, 0], ["Ac", "1g", 0.5, 0, 0.5], ["Se", "2m", 0.2382, 0, 0.7549], ["Se", "2n", 0.234, 0.5, 0.2347]], "relaxed_in": "r²SCAN+rVV10", "starting_structure": "a calculated one from the Alexandria database"}, "ground_state": {"method": "r²SCAN+rVV10", "program": "dft", "energy_above_hull_meV_per_atom": 66, "band_gap_eV": 0.85, "band_gap_with_spin_orbit_eV": 0.81, "magnetic_order": "ferromagnetic", "kind_of_order_is_decided_in_this_method": false}, "notes_on_the_results": {"notes": ["The valence top is in the minority spin, and the conduction bottom in the other.", "HSE06 with spin–orbit coupling isn't set up here for magnets. The change that the coupling makes in r²SCAN+rVV10 would leave a gap of 2.41 eV, but what it does to this partly filled shell there needn't hold in HSE06.", "The remaining notes are on the crystal's structure and ground state.", "The magnetic order is undecided, since the lowest states are too close to rank with confidence.", "The magnetic order is in doubt, since the runs that ranked the orders may have filled the orbitals differently."]}, "run_times": {"this_property": ["HSE06 single point with band energies (8 atoms, 45 k-points, bands at 8 k-points, spin-polarised): 4.4 min on 16 vCPUs (AMD EPYC)."]}}